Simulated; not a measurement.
{"formula": "MnPtGa", "space_group": "P6_3/mmc", "property": "dilute substitutional solute", "of": {"solute": "Te"}, "method": {"name": "r²SCAN supercell, relaxed in a fixed cell and corrected for its strain", "program": "dft", "known_error": "In pure non-magnetic metals, plain r²SCAN missed 22 measured heats of solution by 0.13 eV on average and up to 0.5, 32 changes of volume by 0.6 Å³ and up to 3.8, with transition metals' the worst, and 18 bindings with a vacancy by 0.07 eV and up to 0.2, and all three heats at saturation were 0.3 to 0.7 eV too high; no compound was checked; no magnet was checked in this functional."}, "notes": ["One atom of Te took the place of one of Ga or Pt or Mn in a ferromagnetic supercell of 48 atoms that repeats every 9.3 Å, and the atoms were relaxed in the fixed cell. Each of three unlike sites was calculated.", "The values leave out spin–orbit coupling.", "The remaining notes are on the crystal's structure and ground state.", "r²SCAN can give a metal moments that are too large, or that the real one lacks, and can choose the wrong order.", "r²SCAN's large moments on Mn made several metals' volumes over 5% too large in our tests."], "structure": {"cell": {"a": 4.326, "c": 5.577}, "sites": [["Mn", "2a", 0, 0, 0], ["Pt", "2c", "1/3", "2/3", 0.25], ["Ga", "2d", "1/3", "2/3", 0.75]], "relaxed_in": "r²SCAN", "starting_structure": "a measured one from the Crystallography Open Database"}, "values": {"replaces": "Ga", "heat_of_solution_from_its_element_eV": 1.5, "chemical_potential_of_the_replaced_atom_for_that_heat_from_its_element_eV": -0.45, "heat_of_solution_at_saturation_eV": 2.18, "change_of_volume_Å3_per_solute_atom": 11.5}, "ground_state": {"method": "r²SCAN", "program": "dft", "energy_above_hull_meV_per_atom": 0, "magnetic_order": "ferromagnetic"}, "notes_on_the_results": {"notes": ["Its heat of solution on Ga is 1.50 eV, counted from trigonal Te (space group P3_121). That is for the growth of the host that favours the solute most, with a chemical potential, counted from the element at 0 K, of −0.45 eV for Ga, in equilibrium with solid MnPt from the Materials Project. The heat would be 1.75 eV on Pt and 2.27 eV on Mn, in the growth that favours each. So those differences needn't be site preferences. The Te prefers the site of Ga to that of Pt by 0.74 eV where the host is grown poorest in Ga or Mn, and the site of Ga to that of Pt by under 0.01 eV where it is poorest in Pt. At saturation the heat on Ga is 2.18 eV, with chemical potentials, counted from the elements at 0 K, of −0.69 eV for Te and −0.45 eV for Ga, in equilibrium with solid PtGa₂ from the Materials Project, solid MnPt from the Materials Project and solid MnTe from our own calculations. That heat depends on how stable solid MnTe really is, for which only a predicted structure was used. The higher the heat at saturation, the less dissolves.", "With the Te on Ga, relaxing moves the nearest atoms: 5 Pt by 0.03 to 0.13 Å outwards; 6 Mn by 0.10 Å outwards. The Te stays on the site, and as nearest neighbours has 5 Pt at 2.62 to 2.82 Å and 6 Mn at 2.96 Å. By the cell's stress and the host's bulk modulus, each atom of Te would swell the crystal by 11.5 Å³, or 77% of a mean atom's volume. For the fixed cell's strain, 0.06 eV has been taken off its energy there. For a large misfit, larger cells changed the heats by up to 0.2 eV in our three tests, and may change them by more. The Te has next to no moment. It changes the crystal's net moment by +0.20 μB.", "On Pt the Te would change the volume by +13.5 Å³, and has 5 Ga at 2.70 to 2.98 Å and 6 Mn at 2.92 to 2.95 Å. On Mn it would change the volume by +12.6 Å³, and has 2 Mn at 2.83 Å, 6 Pt at 2.94 Å and 6 Ga at 3.01 to 3.03 Å.", "No site between the atoms was calculated. Each cell was relaxed again after the Te had been pushed 0.3 Å off its place, so that no symmetry could hold it. That gained no more than 0.02 eV. A lower form may still have been missed. Zero-point motion and the entropy of vibrations are left out."]}, "run_times": {"this_property": ["Choice of a supercell: 2 s on 16 vCPUs (Intel Xeon).", "r²SCAN single point (6 atoms, 1,536 k-points, spin-polarised): 3.2 min on 4 vCPUs (Intel Xeon 6975P-C).", "r²SCAN single point, 5 runs (spin-polarised): from 44 s (6 atoms, 1,536 k-points) to 3.6 min (48 atoms, 192 k-points) on 16 vCPUs, summing to 11 min.", "r²SCAN relaxation in a fixed cell, 9 runs (48 atoms, 3×3×3 k-mesh, spin-polarised): from 51 s (4 steps) to 3.1 min (5 steps) on 16 vCPUs, summing to 16 min.", "Together these used 7.3 vCPU-hours.", "Its runs, timed or not, include those on the perfect crystal, but not any shared ones behind its elements' energies and its competing phases."]}}